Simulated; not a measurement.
{"formula": "BaLa3Cr3TiO12", "space_group": "P2/c", "property": "band gap", "method": {"name": "HSE06, without phonons or spin–orbit coupling", "program": "dft", "known_error": "In our tests on 44 magnetic insulators of 3d metals, HSE06 missed the measured gap, mostly an edge of absorption, by 0.7 eV on average, and was usually too wide."}, "notes": ["Excitations within a partly filled d shell can absorb light far below this gap.", "The remaining notes are on the crystal's structure and ground state.", "r²SCAN+U can choose the wrong magnetic order, or give one to a crystal that really has none."], "structure": {"cell": {"a": 5.531, "b": 11.028, "c": 7.863, "beta": 90.38}, "sites": [["Ba", "2e", 0, 0.0007, 0.25], ["La", "2e", 0, 0.4986, 0.25], ["La", "2f", 0.5, 0.2514, 0.25], ["La", "2f", 0.5, 0.7445, 0.25], ["Cr", "2b", 0.5, 0.5, 0], ["Cr", "4g", 0.0045, 0.253, 0.4996], ["Ti", "2d", 0.5, 0, 0], ["O", "2e", 0, 0.2492, 0.25], ["O", "2e", 0, 0.7285, 0.25], ["O", "2f", 0.5, 0.0136, 0.25], ["O", "2f", 0.5, 0.5167, 0.25], ["O", "4g", 0.208, 0.3968, 0.0128], ["O", "4g", 0.2397, 0.116, 0.5108], ["O", "4g", 0.2847, 0.1437, 0.9889], ["O", "4g", 0.2957, 0.3553, 0.4856]], "relaxed_in": "r²SCAN+U (U = 1 eV on Cr and 1.4 eV on Ti)", "starting_structure": "a calculated one from the Materials Project"}, "values": {"band_gap_eV": 3.47, "gap_type": null, "least_direct_gap_eV": null, "sizes_of_the_largest_moments_within_atomic_spheres_μB": {"Cr": 2.39}}, "ground_state": {"method": "r²SCAN+U", "program": "dft", "energy_above_hull_meV_per_atom": 14, "band_gap_eV": 2.29, "magnetic_order": "antiferromagnetic"}, "notes_on_the_results": {"notes": ["Whether the gap is direct is left open, since the calculated cell, of 80 atoms, is nearly 8 copies of a smaller one, whose bands it folds together."]}, "run_times": {"this_property": ["HSE06 single point with band energies (80 atoms, 6 k-points, bands at 2 k-points, spin-polarised): 2.8 min on 32 vCPUs (Intel Xeon)."]}}